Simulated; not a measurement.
{"formula": "Y6CrSb2", "space_group": "P-62m", "property": "orbital make-up of the electronic states", "method": {"name": "r²SCAN+rVV10, with Löwdin's projections of the states", "program": "our DFT code", "known_error": "In our tests on 61 crystals, our DFT code and VASP agreed within 0.05 eV on a centre and 1 point on a share nine times in ten, but another choice of orbitals often changes a share by 10 to 60% of itself, and typically moves a centre by 0.1 eV, or by 0.3 for an early metal's d and 0.7 for a metal's p."}, "notes": ["Our DFT code projects the states on free atoms' orbitals, made orthogonal by Löwdin's method, and our own script averages over energy, so counts and shares are approximate.", "A shell's centre is the mean energy of the middle 80% of its filled states, over all its element's atoms, and its marks are the means around their 10% and 90% points. Its count includes its share of the bonds, so a formally empty shell has one too.", "Energies are from the Fermi level, and states are counted down to −17 eV. A shell may have gaps between its marks, so its centre is a mean and needn't be a level. Weight in a distant band can pull a mark far out, and the centre too.", "Densities of states are of both spins, and are converged to about 5%, except beside narrow peaks and in dips. Those at the Fermi level are averaged over about 0.1 eV, so beside a steep edge they take in its tail.", "The rest of the states lies in shells that aren't named, such as most elements' outer s, or in no orbital, as between the atoms. Most metals' empty p shells aren't projected on, so their neighbours' counts and shares take in part of that weight.", "The d shell of Y is wide enough to take in part of the neighbours' states, so its weight in the filled states and at the Fermi level can be too high.", "These states are calculated without spin–orbit coupling, which would split Sb 5p.", "The remaining notes are on the crystal's structure and ground state.", "r²SCAN puts the magnetic metals Cr, Fe and Co too low in energy beside many of their compounds, so one that has been made can seem unstable, most of all where that element is among its competing phases.", "r²SCAN+rVV10 can give a metal moments that are too large, or that the real one lacks, and can choose the wrong order."], "values": {"filled_shells": {"Y 4d": {"electrons_per_atom": 2.1, "centre_eV": -1.56, "lower_mark_eV": -4.5, "upper_mark_eV": -0.3}, "Cr 3d": {"electrons_per_atom": 4.9, "centre_eV": -1.83, "lower_mark_eV": -2.1, "upper_mark_eV": -1.0}, "Sb 5s": {"electrons_per_atom": 1.5, "centre_eV": -9.84, "lower_mark_eV": -10.2, "upper_mark_eV": -8.7}, "Sb 5p": {"electrons_per_atom": 3.9, "centre_eV": -3.11, "lower_mark_eV": -4.2, "upper_mark_eV": -1.6}}, "states_at_the_fermi_level_per_eV_per_atom": 0.52, "mean_states_per_eV_per_atom_in_ranges_from_the_fermi_level": {"−1.5 to 0 eV": 0.79, "−0.3 to 0 eV": 0.55, "0 to 0.3 eV": 0.42, "0 to 1.5 eV": 0.85}, "shares_at_the_fermi_level_percent": {"Y 4d": 82, "Cr 3d": 7, "Sb 5p": 3, "the rest": 8}, "states_at_the_fermi_level_per_eV_per_atom_of_its_element": {"Y 4d": 0.64, "Cr 3d": 0.32, "Sb 5s": 0.006, "Sb 5p": 0.063}}, "structure": {"cell": {"a": 8.231, "c": 4.307}, "sites": [["Y", "3f", 0.408, 0, 0], ["Y", "3g", 0.7561, 0, 0.5], ["Cr", "1a", 0, 0, 0], ["Sb", "2d", "1/3", "2/3", 0.5]], "relaxed_in": "r²SCAN+rVV10", "starting_structure": "a calculated one from the Alexandria database"}, "ground_state": {"method": "r²SCAN+rVV10", "program": "our DFT code", "energy_above_hull_meV_per_atom": 7, "magnetic_order": "ferrimagnetic"}, "notes_on_the_results": {"notes": ["Within 1.5 eV of the Fermi level the density of states, per eV and atom and averaged over about 0.1 eV, is highest (1.19) at +1.10 eV. Within 1.5 eV of the Fermi level it is lowest (0.37) at +0.25 eV."]}, "run_times": {"this_property": ["Our DFT code, r²SCAN+rVV10 single point with density of states (9 atoms, 200 k-points, 1,215-point k-mesh for the density of states, spin-polarised): 57 s on 16 vCPUs (AMD EPYC)."]}}